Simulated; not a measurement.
{"formula": "LuSBr", "space_group": "Pmmn", "property": "spin–orbit splittings at the band edges", "method": {"name": "r²SCAN with spin–orbit coupling", "program": "dft", "known_error": "In our tests on 11 semiconductors with no atom heavier than tellurium, r²SCAN's split-off energies were typically 5% under the measured ones (in Carrier and Wei, arXiv:cond-mat/0403409), while its gaps are usually too narrow, and its spin splittings have had only one test against measurement (Sakano et al., arXiv:1205.3005)."}, "notes": ["The bands, and so the gap, were made self-consistent with spin–orbit coupling, with no atom moved.", "The crystal has an inversion, which with time reversal keeps every level twofold, so no band's spins are split.", "The remaining notes are on the crystal's structure and ground state.", "The gap in r²SCAN+rVV10 is typically 20 to 30% too narrow, by our tests."], "caution": "The crystal's structure or ground state is in some doubt; see the notes after the results.", "values": {"r²SCAN_gap_without_the_coupling_eV": 3.15, "r²SCAN_gap_with_the_coupling_eV": 3.07, "valence_top_at": "Γ", "conduction_bottom_at": "Γ", "valence_split_off_energy_eV": 0.23, "valence_spin_splitting_meV": 0, "valence_spin_splitting_coefficient_α_eV_Å": 0, "conduction_spin_splitting_meV": 0, "conduction_spin_splitting_coefficient_α_eV_Å": 0}, "structure": {"origin_choice": 2, "cell": {"a": 3.928, "b": 5.26, "c": 7.991}, "sites": [["Lu", "2a", 0.25, 0.25, 0.1355], ["S", "2b", 0.25, 0.75, 0.0922], ["Br", "2b", 0.25, 0.75, 0.6246]], "relaxed_in": "r²SCAN+rVV10", "starting_structure": "a calculated one from the Materials Project"}, "ground_state": {"method": "r²SCAN+rVV10", "program": "dft", "energy_above_hull_meV_per_atom": 0, "magnetic_order": "none"}, "notes_on_the_results": {"notes": ["Without the coupling, the valence edge at Γ has three levels within 265 meV. With it, the second pair of levels there lies 99 meV lower than the first, and the third 380 meV lower. That fits one threefold level which the crystal field has split, with a split-off energy of 227 meV, though the levels' orbitals weren't examined.", "Without the coupling, the conduction edge isn't a threefold level that lies clear of the other bands, so it gets no split-off energy.", "The remaining notes are on the crystal's structure and ground state.", "Learned potentials relaxed some other structures of this formula and put them higher, and DFT didn't calculate them, so one may still be lower."]}, "run_times": {"this_property": ["r²SCAN single point, 2 runs (6 atoms): 5 s (48 k-points) and 9 s (240 k-points) on 4 vCPUs (AMD EPYC).", "r²SCAN single point with band energies, 2 runs (6 atoms, 48 k-points): 5 s (bands at 19 k-points) and 10 s (bands at 87 k-points) on 4 vCPUs (AMD EPYC).", "r²SCAN+SOC single point with band energies (6 atoms, 48 k-points, with a search for the band edges over many further k-points): 8 s on 16 vCPUs (AMD EPYC).", "Together these used 4.1 vCPU-minutes."]}}